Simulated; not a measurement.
{"formula": "TbTaO4", "space_group": "P2/c", "property": "Seebeck coefficient against doping and temperature", "of": {"carriers": "electrons"}, "method": {"name": "Boltzmann equation at a constant relaxation time, on r²SCAN's bands with spin–orbit coupling", "program": "VASP 6.6.1 and BoltzTraP2 26.3.1", "known_error": "In our only tests with gaps over 1 eV in r²SCAN, on three oxides and TiCoSb, whose gaps reach 2.2 eV, it fell short of all 14 measured coefficients, typically by a third."}, "notes": ["The bands are VASP's, with its own PAW files, since our DFT code can't give spin–orbit coupling with the PAW files that we made to hold 4f in the core. So their gap without the coupling can differ from the ground state's.", "BoltzTraP2 interpolated the bands from 235 k-points that symmetry leaves distinct, and misses further points near the edges by about 1 meV.", "Each mass is that of one parabolic band with as many electrons and the same conductivity or Seebeck coefficient.", "The values without an axis are for grains of all orientations side by side. In so low a symmetry the axes are the conductivity's principal ones, which are found anew at each doping and temperature.", "While one sign of carrier conducts, the coefficient depends on how the relaxation time changes with energy, and not on its length. The second set of values has scattering in proportion to the density of states, which in doped crystals missed measurements by more, nearly always falling short, and sometimes had the wrong sign.", "Doping only moves the Fermi level in the static crystal's bands, which is crude at 10²¹ per cm³. Phonon drag and polarons are left out, and whether the crystal can be so doped or so heated isn't calculated.", "The remaining notes are on the crystal's structure and ground state.", "Tb is calculated as trivalent, with its 4f electrons held in the core, so their moment and levels are left out. Its PAW file is pslibrary's, regenerated with an added f projector that was set by agreement with VASP.", "Tb's filled 4f level can really lie above the anions' bands, and narrow the gap greatly.", "The gap in r²SCAN is usually too narrow, unless a real 4f level lies inside it.", "The ground state's values with spin–orbit coupling are our DFT code's without it, plus the changes that VASP finds in r²SCAN, since our DFT code can't add it with our PAW files that hold 4f electrons in the core."], "caution": "Some of these results are doubtful; see the notes after them.", "structure": {"cell": {"a": 5.13, "b": 5.462, "c": 5.323, "beta": 96.57}, "sites": [["Tb", "2e", 0, 0.2352, 0.25], ["Ta", "2f", 0.5, 0.6945, 0.25], ["O", "4g", 0.252, 0.0838, 0.6008], ["O", "4g", 0.2684, 0.4381, 0.9902]], "relaxed_in": "r²SCAN", "starting_structure": "a calculated one from the Materials Project"}, "values": {"net_doping_per_cm3": [1e+18, 1e+19, 1e+20, 1e+21], "seebeck_coefficient_microvolt_per_K": {"300 K": [-629, -432, -238, -79], "600 K": [-719, -520, -324, -143], "900 K": [-770, -571, -374, -184]}, "seebeck_coefficient_with_scattering_by_density_of_states_microvolt_per_K": {"300 K": [-573, -376, -187, -31], "600 K": [-657, -459, -263, -80], "900 K": [-709, -510, -313, -122]}, "seebeck_coefficient_by_axis_microvolt_per_K": {"best conducting": {"300 K": [-629, -431, -239, -83], "600 K": [-720, -522, -325, -143], "900 K": [-768, -570, -372, -181]}, "second": {"300 K": [-631, -433, -239, -71], "600 K": [-722, -524, -328, -152], "900 K": [-782, -584, -387, -200]}, "third": {"300 K": [-628, -430, -237, -78], "600 K": [-713, -514, -318, -133], "900 K": [-758, -560, -362, -169]}}, "conductivity_over_relaxation_time_1e18_per_ohm_m_s": {"300 K": [0.015, 0.15, 1.5, 13], "600 K": [0.012, 0.12, 1.2, 10], "900 K": [0.0093, 0.093, 0.91, 8.1]}, "conductivity_over_relaxation_time_by_axis_1e18_per_ohm_m_s": {"best conducting": {"300 K": [0.022, 0.22, 2.2, 19], "600 K": [0.018, 0.18, 1.8, 15], "900 K": [0.014, 0.14, 1.4, 12]}, "second": {"300 K": [0.012, 0.12, 1.2, 9.7], "600 K": [0.0098, 0.098, 0.96, 8.2], "900 K": [0.0077, 0.077, 0.76, 6.8]}, "third": {"300 K": [0.011, 0.11, 1.1, 9.0], "600 K": [0.0087, 0.086, 0.85, 7.1], "900 K": [0.0063, 0.063, 0.62, 5.3]}}, "fermi_level_above_the_conduction_band_bottom_eV": {"300 K": [-0.12, -0.06, 0.0, 0.11], "600 K": [-0.31, -0.19, -0.07, 0.08], "900 K": [-0.53, -0.35, -0.17, 0.03]}, "conductivity_mass_in_electron_masses": {"300 K": [1.9, 1.9, 1.9, 2.3], "600 K": [2.3, 2.3, 2.4, 2.8], "900 K": [3.0, 3.0, 3.1, 3.5]}, "seebeck_mass_in_electron_masses": {"300 K": [2.9, 2.9, 2.9, 2.7], "600 K": [2.9, 2.9, 2.9, 2.9], "900 K": [2.8, 2.8, 2.8, 2.8]}, "highest_power_factor_over_relaxation_time_1e10_W_per_m_K2_s": {"300 K": 10, "600 K": 21, "900 K": 27}, "doping_at_that_power_factor_per_cm3": {"300 K": 3e+20, "600 K": 7e+20, "900 K": 1e+21}, "seebeck_coefficient_at_that_power_factor_microvolt_per_K": {"300 K": -150, "600 K": -165, "900 K": -184}, "gap_of_these_bands_eV": 4.51}, "ground_state": {"method": "r²SCAN", "program": "our DFT code", "energy_above_hull_meV_per_atom": 0, "magnetic_order_without_4f_moments": "none"}, "notes_on_the_results": {"notes": ["The bands have a gap of 4.51 eV, against a gap of 4.56 eV without spin–orbit coupling. The 4f electrons of Tb are held in the core. That leaves out their moments, which would scatter the carriers, and their levels, which may lie in the gap and trap them.", "Within 0.3 eV of their bottom, the conduction bands have minima at a point near k = (0.36, 0.5, 0.36) (2 valleys). Here k is in the reciprocal axes of the conventional cell. Valleys with a barrier of under 15 meV between them count as one.", "The highest power factor is sought among the dopings of 10¹⁷ to 10²¹ per cm³ that give the coefficient the carriers' own sign, and leave the Fermi level within 0.5 eV of the gap. At 900 K it is still rising at one of those limits."]}, "run_times": {"this_property": ["VASP, r²SCAN single point, 2 runs (12 atoms): 73 s (36 k-points, light settings) and 3.3 min (150 k-points) on 4 vCPUs (AMD EPYC).", "VASP, r²SCAN single point with band energies (12 atoms, 72 k-points, bands at 247 k-points): 4.0 min on 16 vCPUs (AMD EPYC).", "VASP, r²SCAN+SOC single point with band energies, 3 runs (12 atoms, 72 k-points): from 7.6 min (bands at 12 k-points) to 20 min (bands at 176 k-points) on 16 vCPUs (AMD EPYC), summing to 40 min.", "BoltzTraP2, band interpolation and Boltzmann transport (12 atoms, 11 bands, 235 irreducible k-points): 7 s on 4 vCPUs (AMD EPYC).", "BoltzTraP2, band interpolation and search for valleys (12 atoms, 11 bands, 235 irreducible k-points): 3 s on 4 vCPUs (AMD EPYC).", "Together these used 12 vCPU-hours."]}}